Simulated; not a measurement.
{"formula": "CaYSe2F", "space_group": "P4/nmm", "property": "orbital make-up of the electronic states", "method": {"name": "r²SCAN, with Löwdin's projections of the states", "program": "our DFT code", "known_error": "In our tests on 61 crystals, our DFT code and VASP agreed within 0.05 eV on a centre and 1 point on a share nine times in ten, but another choice of orbitals often changes a share by 10 to 60% of itself, and typically moves a centre by 0.1 eV, or by 0.3 for an early metal's d and 0.7 for a metal's p."}, "notes": ["Our DFT code projects the states on free atoms' orbitals, made orthogonal by Löwdin's method, and our own script averages over energy, so counts and shares are approximate.", "A shell's centre is the mean energy of the middle 80% of its filled states, over all its element's atoms, and its marks are the means around their 10% and 90% points. Its count includes its share of the bonds, so a formally empty shell has one too.", "What a shell has below the lowest energy that is counted, as in the 2s bands of N, O and F, is left out, so its count can be short.", "Energies are from the valence-band top, and states are counted down to −12 eV. A shell may have gaps between its marks, so its centre is a mean and needn't be a level. Weight in a distant band can pull a mark far out, and the centre too.", "The shares of the highest filled and the lowest empty state are means over any states that are degenerate with them. Those within 0.3 eV can differ, since a flatter band nearby can outweigh that state.", "The rest of the states lies in shells that aren't named, such as most elements' outer s, or in no orbital, as between the atoms. Most metals' empty p shells aren't projected on, so their neighbours' counts and shares take in part of that weight.", "The empty d shell of Ca is projected on for the shares, and not for the counts.", "The d shells of Ca and Y are wide enough to take in part of the neighbours' states, so their weight in the filled states can be too high.", "These states are calculated without spin–orbit coupling, which would split Se 4p."], "caution": "The crystal's structure or ground state is in some doubt; see the notes after the results.", "values": {"filled_shells": {"Y 4d": {"electrons_per_atom": 1.6, "centre_eV": -2.7, "lower_mark_eV": -5.7, "upper_mark_eV": -0.8}, "Se 4p": {"electrons_per_atom": 4.9, "centre_eV": -2.08, "lower_mark_eV": -4.1, "upper_mark_eV": -0.5}, "F 2p": {"electrons_per_atom": 5.8, "centre_eV": -4.9, "lower_mark_eV": -5.5, "upper_mark_eV": -4.2}}, "shares_within_0.3_eV_of_the_valence_band_top_percent": {"Se 4p": 84, "Y 4d": 9, "Ca 3d": 6, "F 2p": 1, "the rest": 1}, "shares_within_0.3_eV_of_the_conduction_band_bottom_percent": {"Y 4d": 91, "Se 4p": 5, "the rest": 4}, "shares_of_the_highest_filled_state_percent": {"Se 4p": 83, "Y 4d": 8, "Ca 3d": 8, "F 2p": 1}, "shares_of_the_lowest_empty_state_percent": {"Y 4d": 96, "the rest": 4}}, "structure": {"origin_choice": 2, "cell": {"a": 4.003, "c": 14.216}, "sites": [["Ca", "2c", 0.25, 0.25, 0.0887], ["Y", "2c", 0.25, 0.25, 0.6292], ["Se", "2c", 0.25, 0.25, 0.4093], ["Se", "2c", 0.25, 0.25, 0.8124], ["F", "2a", 0.75, 0.25, 0]], "relaxed_in": "r²SCAN", "starting_structure": "a calculated one from the Alexandria database"}, "ground_state": {"method": "r²SCAN", "program": "our DFT code", "energy_above_hull_meV_per_atom": 108, "magnetic_order": "none"}, "notes_on_the_results": {"notes": ["The remaining notes are on the crystal's structure and ground state.", "In r²SCAN, a gap as narrow as this crystal's is often half the real one, or less."]}, "run_times": {"this_property": ["Our DFT code, r²SCAN single point with density of states, 2 runs (10 atoms, 147 k-points, 784-point k-mesh for the density of states): 10 to 12 s each on 16 vCPUs (AMD EPYC).", "Of these, the runs added for the analysis of the shells (methods run: r²SCAN) used 3.2 vCPU-minutes.", "Of these, the runs added for the analysis of the band edges (methods run: r²SCAN) used 2.7 vCPU-minutes.", "A calculation may also rest on runs that weren't added for it."]}}